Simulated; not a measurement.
{"formula": "LiAg2Cl4", "space_group": "Imma", "property": "magnetic ground state among collinear orders", "method": {"name": "r²SCAN", "program": "dft", "known_error": "On insulators without a U in our tests, it told rightly whether a magnet has a net moment or is an antiferromagnet in 124 of 135, missed measured ordered moments by 0.4 μB on average, and gave an order to 9 of 22 that really have none. Its competing phases and elements may have used any of our builds. Put on one zero, their energies agreed within 0.13 meV per atom in nine of ten, but about one magnetic run in fifty ended in another state."}, "notes": ["The moments are spins alone, and a site's is that within a sphere whose radius is about 0.4 of its atom's shortest bond.", "A label such as Ag1 counts that element's sites, in the structure's order."], "caution": "Some of these results are doubtful; see the notes after them.", "structure": {"cell": {"a": 7.9, "b": 8.124, "c": 9.798}, "sites": [["Li", "4c", 0.25, 0.25, 0.25], ["Ag", "4a", 0, 0, 0], ["Ag", "4e", 0, 0.25, 0.6454], ["Cl", "8h", 0, 0.0347, 0.2495], ["Cl", "8i", 0.228, 0.25, -0.0037]], "relaxed_in": "r²SCAN", "starting_structure": "a calculated one from the Alexandria database"}, "values": {"magnetic_order": "antiferromagnetic", "kind_of_order_is_decided_in_this_method": true, "net_moment_μB_per_formula_unit": 0.0, "site_moments_μB": {"Ag1": [0.31, -0.31], "Cl1": [0.12, -0.12], "Cl2": [0.07, -0.07]}, "list_of_orders": [{"order": "the ground state's order (spins opposed in none of the Ag1–Ag1 pairs at 4.06 Å and all at 6.29 Å)", "energy_meV_per_magnetic_atom": -7.8}, {"order": "spins opposed in none of the Ag1–Ag1 pairs at 4.06 Å and half at 6.29 Å", "energy_meV_per_magnetic_atom": -4.9}, {"order": "spins opposed in all of the Ag1–Ag1 pairs at 4.06 Å and none at 6.29 Å", "energy_meV_per_magnetic_atom": -0.4}, {"order": "parallel spins", "energy_meV_per_magnetic_atom": 0}]}, "ground_state": {"method": "r²SCAN", "program": "dft", "energy_above_hull_meV_per_atom": 31}, "notes_on_the_results": {"notes": ["By their coarse meshes of k-points, the list's energies can be several meV off.", "Spins are parallel out to 4.06 Å, and opposed in all of the Ag1–Ag1 pairs at 6.29 Å and in all at 7.49 Å. The spins form alternating (001) layers, 4.9 Å apart.", "This is the lowest state found from eight collinear starts. The list's distances and energies, per magnetic atom, are from rougher runs with fewer k-points, on the structure relaxed from parallel spins. With the full k-points, and relaxed only where that promised a gain, this state lies 6.7 meV per magnetic atom below parallel spins. Relaxing this order promised next to no gain, so its structure is the one to which the parallel start relaxed. The list leaves out further states, from +12.7 up. The atoms that count as magnetic here are half of the Ag.", "Without a U, the gap in r²SCAN of a compound with moments on an open d shell can be several times too narrow."]}}